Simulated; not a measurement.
{"material": "Ti₃Au on InAs(110)", "family": "metallic compounds on III–V and II–VI semiconductors", "design": {"semiconductor": "InAs", "face": "(110)", "contact": "Ti3Au"}, "name": "Ti₃Au on InAs(110)", "semiconductor": "InAs", "semiconductor_face": "(110)", "contact": "Ti3Au", "contact_structure": "relaxed from COD 1510314", "contact_space_group": "Pm-3n", "spin": "none, so any magnetic order is left out", "terminating_element": null, "segregated_element": null, "method": "Periodic cells of alternating semiconductor and contact, each with two interfaces and its own orientation of the contact, which takes the strain. The learned potential PET-MAD chose each cell's endings and arrangement. Our DFT code then relaxed all but the semiconductor's middle in r²SCAN (PAW, 480 eV). A barrier joins r²SCAN's Fermi level to the bulk's HSE06 band edges through the electrostatic potential in that middle, with spin–orbit coupling in the valence edge. It and the interface energy are means of the cell's two interfaces. The interface energy is against the bulk semiconductor and the strained contact, whose strain energy is the learned potential's, at the chemical potentials given, which are in the middle of any range that is left free, and against the pure element for any added atoms. That with no reservoir has each cell at the potentials that favour it least, of those that the two crystals allow. A relaxation has settled once its forces are under 0.12 eV/Å and the next step promises under 0.03 eV, or once they are under 0.35 eV/Å and two steps have gained under 0.03 eV.", "check_against_measurements": {"summary": "This method failed its comparison with measurements on such contacts. Against 47 published barriers of cleanly laid contacts on III–V crystals, nearly all pure metals and two on an antimony-covered face, it was 0.30 eV off (root mean square), and 0.19 eV too low on average. The difference between two contacts on one crystal was 0.22 eV off, which is worse than the 0.17 eV of predicting none, though the difference between two semiconductors under one metal did beat that. These compounds, the ordered alloys and interface energies are unchecked. So these values are this method's, and aren't known to be a real contact's.", "properties": {}}, "notes": ["arsenic's chemical potential is against its layers as r²SCAN relaxed them, which lie much further apart than in grey arsenic", "every interface is clean and at 0 K; the search lets the outer 3 to 4 Å of each crystal mix, which for a reactive metal can take up most or all of the contact, as that may be only 11 Å thick", "the search is short and can miss the lowest arrangement, and the barriers have no image lowering or band bending", "the k-mesh is shifted to leave out the zone's centre, so states at a band's very edge aren't sampled; a negative barrier means that the Fermi level lies in the band, and its size is rough", "VASP supplied the band edges' small steps from the k-mesh to the true extrema, and the spin–orbit shift"], "caution": "Some of these results are doubtful; see the notes after them.", "electron_barrier_eV": -0.37, "hole_barrier_eV": 0.62, "hse06_band_gap_eV": 0.25, "interface_energy_J_per_m2": 0.0, "interface_energy_with_no_reservoir_J_per_m2": 0.54, "values_are": "means over the cells", "cells_without_a_result": 0, "barrier_standard_error_eV": 0.1, "barrier_standard_error_is": "from the difference between a cell's two interfaces", "chemical_potentials_against_the_elements_eV": {"In": -0.39, "As": -0.39, "Ti": -0.27, "Au": -0.8}, "cells": [{"contact_face": "(110)", "contact_strains_percent": [4.0, 4.0], "area_angstrom2": 79.1, "formula": "As39Au12In33Ti50", "electron_barrier_eV": -0.41, "hole_barrier_eV": 0.66, "interface_energy_J_per_m2": -0.07, "rough_electron_barriers_at_the_semiconductors_upper_and_lower_faces_from_the_field_in_its_middle_eV": [-0.62, -0.2], "depth_of_the_deepest_atom_whose_bonding_differs_from_the_bulks_angstrom": 4.1, "k_mesh": [4, 4, 1], "largest_force_eV_per_angstrom": 0.102, "relaxation_settled": true, "thickest_mixed_layer_angstrom": 1.2, "contact_atoms": 62, "contact_atoms_over_3.6_angstrom_from_the_semiconductors": 36, "structure_from_the_learned_potential": {"lattice_angstrom": [[4.319, 6.108, 0.0], [-8.638, 6.108, 0.0], [-3.652, 1.372, 38.539]], "species": ["Au", "Au", "Au", "Au", "Ti", "Ti", "Ti", "Ti", "Ti", "Ti", "Ti", "Ti", "Ti", "Ti", "Ti", "Ti", "As", "As", "As", "As", "Ti", "In", "In", "As", "As", "In", "As", "As", "In", "In", "As", "In", "As", "In", "In", "As", "In", "As", "In", "As", "In", "As", "In", "As", "In", "As", "In", "As", "In", "As", "In", "As", "In", "As", "In", "As", "In", "As", "In", "As", "In", "As", "In", "As", "In", "As", "In", "As", "In", "As", "In", "As", "In", "As", "In", "As", "As", "In", "As", "In", "In", "In", "As", "As", "In", "Ti", "As", "As", "As", "As", "Ti", "Ti", "Ti", "Ti", "Ti", "Ti", "Ti", "Ti", "Ti", "Ti", "Ti", "Ti", "Au", "Au", "Au", "Au", "Ti", "Ti", "Ti", "Ti", "Ti", "Ti", "Ti", "Ti", "Ti", "Ti", "Ti", "Ti", "Au", "Au", "Au", "Au", "Ti", "Ti", "Ti", "Ti", "Ti", "Ti", "Ti", "Ti", "Ti", "Ti", "Ti", "Ti"], "cartesian_positions_angstrom": [[-2.928, 8.827, -16.978], [-2.935, 4.273, -16.965], [-7.305, 7.304, -16.954], [1.347, 5.734, -16.936], [-1.334, 1.881, -16.292], [-0.258, 8.11, -16.286], [-5.664, 4.916, -16.258], [-4.565, 11.196, -16.238], [-5.11, 8.049, -15.5], [-0.791, 5.036, -15.126], [-2.968, 6.551, -15.053], [1.369, 3.426, -14.833], [-3.507, 3.516, -14.326], [1.926, 6.49, -14.23], [-2.444, 9.451, -14.147], [-7.83, 6.65, -14.106], [-1.074, 2.653, -13.943], [-0.559, 7.441, -13.887], [-4.915, 10.387, -13.894], [-5.326, 5.685, -13.875], [-5.091, 8.071, -12.84], [0.652, 4.921, -12.21], [-3.043, 5.355, -12.083], [1.255, 2.058, -11.972], [-2.796, 8.022, -11.938], [3.173, 6.775, -11.464], [-4.406, 10.849, -9.839], [-4.133, 4.471, -9.799], [-2.174, 9.358, -9.72], [-2.08, 2.745, -9.706], [-0.093, 4.568, -9.674], [2.154, 3.134, -9.522], [-2.18, 7.718, -7.626], [-4.239, 6.052, -7.612], [-4.332, 12.164, -7.549], [-6.448, 7.539, -7.549], [-0.049, 6.159, -7.539], [2.163, 7.562, -7.446], [-2.16, 9.162, -5.399], [-4.319, 4.581, -5.399], [-6.478, 9.162, -5.399], [-4.319, 10.689, -5.399], [-2.16, 3.054, -5.399], [0.0, 4.581, -5.399], [-4.319, 6.108, -3.239], [-2.16, 7.635, -3.239], [-8.638, 6.108, -3.239], [-6.478, 7.635, -3.239], [0.0, 6.108, -3.239], [-2.16, 1.527, -3.239], [-2.16, 9.162, -1.08], [-4.319, 4.581, -1.08], [-6.478, 9.162, -1.08], [-4.319, 10.689, -1.08], [-2.16, 3.054, -1.08], [0.0, 4.581, -1.08], [-4.319, 6.108, 1.08], [-2.16, 7.635, 1.08], [-8.638, 6.108, 1.08], [-6.478, 7.635, 1.08], [0.0, 6.108, 1.08], [-2.16, 1.527, 1.08], [-2.16, 9.162, 3.239], [-4.319, 4.581, 3.239], [-6.478, 9.162, 3.239], [-4.319, 10.689, 3.239], [-2.16, 3.054, 3.239], [0.0, 4.581, 3.239], [-4.319, 6.108, 5.399], [-2.16, 7.635, 5.399], [-8.638, 6.108, 5.399], [-6.478, 7.635, 5.399], [0.0, 6.108, 5.399], [-2.16, 1.527, 5.399], [-2.216, 9.338, 7.378], [0.146, 4.401, 7.485], [-4.281, 4.62, 7.555], [-2.144, 3.022, 7.61], [-4.457, 10.855, 7.767], [-6.273, 8.786, 7.798], [-0.349, 6.456, 8.998], [-4.903, 6.631, 9.243], [-2.305, 7.989, 9.774], [1.871, 7.577, 9.937], [-2.985, 11.02, 10.037], [2.688, 5.102, 10.098], [0.074, 1.115, 11.383], [-0.196, 5.276, 11.409], [-4.244, 4.233, 11.403], [-4.818, 8.785, 11.396], [-2.898, 6.428, 11.71], [-1.812, 3.236, 11.789], [1.428, 3.326, 11.936], [-5.946, 6.359, 11.96], [-0.115, 7.917, 12.445], [-2.24, 9.389, 12.452], [2.017, 6.418, 12.618], [-4.453, 11.008, 12.691], [0.377, 1.81, 13.782], [-4.913, 7.928, 13.765], [-3.867, 4.899, 13.794], [-0.735, 4.825, 13.808], [-2.246, 7.184, 14.418], [-2.322, 2.545, 14.479], [-6.589, 5.592, 14.502], [2.022, 4.12, 14.516], [-0.682, 9.403, 15.346], [3.635, 6.35, 15.381], [0.436, 6.41, 15.368], [-3.886, 9.476, 15.365], [-0.143, 3.313, 16.307], [-4.435, 6.394, 16.307], [-2.288, 4.862, 16.315], [-6.606, 7.892, 16.286], [-1.745, 7.915, 17.096], [2.574, 4.859, 17.16], [1.49, 7.904, 17.138], [-2.817, 10.958, 17.151], [-4.448, 4.087, 18.019], [-0.125, 1.042, 18.016], [-0.124, 5.616, 18.015], [-4.443, 8.674, 18.021], [-2.835, 6.375, 18.92], [1.512, 3.345, 18.928], [-1.765, 3.318, 18.94], [-6.05, 6.38, 18.915], [2.032, 6.393, 19.779], [-2.288, 9.419, 19.75], [-0.16, 7.886, 19.719], [-4.416, 10.979, 19.728], [-3.891, 4.866, 20.689], [0.444, 1.786, 20.626], [-0.701, 4.871, 20.638], [-4.999, 7.887, 20.684]]}, "structure_relaxed_in_r2scan": {"lattice_angstrom": [[4.319, 6.108, 0.0], [-8.638, 6.108, 0.0], [-3.674, 1.384, 38.529]], "species": ["Au", "Au", "Au", "Au", "Ti", "Ti", "Ti", "Ti", "Ti", "Ti", "Ti", "Ti", "Ti", "Ti", "Ti", "Ti", "As", "As", "As", "As", "Ti", "In", "In", "As", "As", "In", "As", "As", "In", "In", "As", "In", "As", "In", "In", "As", "In", "As", "In", "As", "In", "As", "In", "As", "In", "As", "In", "As", "In", "As", "In", "As", "In", "As", "In", "As", "In", "As", "In", "As", "In", "As", "In", "As", "In", "As", "In", "As", "In", "As", "In", "As", "In", "As", "In", "As", "As", "In", "As", "In", "In", "In", "As", "As", "In", "Ti", "As", "As", "As", "As", "Ti", "Ti", "Ti", "Ti", "Ti", "Ti", "Ti", "Ti", "Ti", "Ti", "Ti", "Ti", "Au", "Au", "Au", "Au", "Ti", "Ti", "Ti", "Ti", "Ti", "Ti", "Ti", "Ti", "Ti", "Ti", "Ti", "Ti", "Au", "Au", "Au", "Au", "Ti", "Ti", "Ti", "Ti", "Ti", "Ti", "Ti", "Ti", "Ti", "Ti", "Ti", "Ti"], "cartesian_positions_angstrom": [[-2.896, 8.842, -17.013], [-2.923, 4.258, -17.01], [-7.287, 7.284, -17.001], [1.376, 5.757, -16.988], [-1.319, 1.874, -16.316], [-0.227, 8.13, -16.304], [-5.633, 4.922, -16.26], [-4.552, 11.192, -16.26], [-5.08, 8.043, -15.542], [-0.785, 5.06, -15.222], [-2.95, 6.528, -15.149], [1.384, 3.479, -15.114], [-3.459, 3.545, -14.315], [1.934, 6.476, -14.234], [-2.44, 9.415, -14.164], [-7.847, 6.69, -14.144], [-1.039, 2.681, -13.99], [-0.522, 7.453, -13.893], [-4.916, 10.397, -13.918], [-5.314, 5.662, -13.85], [-5.134, 8.078, -12.857], [0.72, 4.773, -12.292], [-3.08, 5.373, -12.058], [1.272, 1.963, -11.867], [-2.841, 8.028, -11.934], [3.134, 6.776, -11.516], [-4.439, 10.87, -9.847], [-4.159, 4.454, -9.769], [-2.214, 9.369, -9.727], [-2.076, 2.746, -9.735], [-0.089, 4.58, -9.715], [2.14, 3.113, -9.497], [-2.182, 7.714, -7.614], [-4.246, 6.052, -7.622], [-4.35, 12.169, -7.566], [-6.455, 7.536, -7.505], [-0.041, 6.151, -7.571], [2.158, 7.582, -7.442], [-2.16, 9.162, -5.399], [-4.319, 4.581, -5.399], [-6.478, 9.162, -5.399], [-4.319, 10.689, -5.399], [-2.16, 3.054, -5.399], [0.0, 4.581, -5.399], [-4.319, 6.108, -3.239], [-2.16, 7.635, -3.239], [-8.638, 6.108, -3.239], [-6.478, 7.635, -3.239], [0.0, 6.108, -3.239], [-2.16, 1.527, -3.239], [-2.16, 9.162, -1.08], [-4.319, 4.581, -1.08], [-6.478, 9.162, -1.08], [-4.319, 10.689, -1.08], [-2.16, 3.054, -1.08], [0.0, 4.581, -1.08], [-4.319, 6.108, 1.08], [-2.16, 7.635, 1.08], [-8.638, 6.108, 1.08], [-6.478, 7.635, 1.08], [0.0, 6.108, 1.08], [-2.16, 1.527, 1.08], [-2.16, 9.162, 3.239], [-4.319, 4.581, 3.239], [-6.478, 9.162, 3.239], [-4.319, 10.689, 3.239], [-2.16, 3.054, 3.239], [0.0, 4.581, 3.239], [-4.319, 6.108, 5.399], [-2.16, 7.635, 5.399], [-8.638, 6.108, 5.399], [-6.478, 7.635, 5.399], [0.0, 6.108, 5.399], [-2.16, 1.527, 5.399], [-2.228, 9.332, 7.397], [0.178, 4.422, 7.484], [-4.275, 4.59, 7.538], [-2.106, 3.031, 7.645], [-4.454, 10.847, 7.735], [-6.25, 8.753, 7.848], [-0.357, 6.466, 9.008], [-4.909, 6.571, 9.254], [-2.325, 7.995, 9.791], [1.871, 7.565, 9.989], [-3.04, 11.086, 10.015], [2.562, 5.036, 10.147], [0.064, 1.076, 11.379], [-0.1, 5.218, 11.366], [-4.244, 4.219, 11.366], [-4.848, 8.823, 11.375], [-2.991, 6.474, 11.714], [-1.807, 3.248, 11.763], [1.446, 3.28, 12.024], [-5.97, 6.32, 11.969], [-0.111, 7.909, 12.563], [-2.236, 9.401, 12.469], [1.986, 6.411, 12.683], [-4.473, 11.025, 12.74], [0.335, 1.779, 13.779], [-4.912, 7.938, 13.739], [-3.893, 4.89, 13.766], [-0.763, 4.84, 13.768], [-2.272, 7.169, 14.429], [-2.322, 2.562, 14.494], [-6.602, 5.597, 14.528], [2.012, 4.109, 14.556], [-0.705, 9.398, 15.343], [3.614, 6.352, 15.408], [0.421, 6.404, 15.37], [-3.882, 9.479, 15.384], [-0.133, 3.339, 16.302], [-4.446, 6.399, 16.286], [-2.29, 4.869, 16.3], [-6.604, 7.911, 16.272], [-1.761, 7.905, 17.086], [2.556, 4.854, 17.172], [1.492, 7.93, 17.126], [-2.816, 10.971, 17.14], [-4.454, 4.093, 17.995], [-0.129, 1.049, 18.006], [-0.13, 5.629, 18.006], [-4.445, 8.676, 18.008], [-2.835, 6.4, 18.889], [1.51, 3.346, 18.907], [-1.774, 3.325, 18.905], [-6.062, 6.379, 18.888], [2.032, 6.398, 19.746], [-2.285, 9.442, 19.714], [-0.154, 7.904, 19.688], [-4.422, 10.98, 19.7], [-3.886, 4.884, 20.626], [0.449, 1.794, 20.602], [-0.716, 4.88, 20.607], [-5.008, 7.897, 20.643]]}}, {"contact_face": "(110)", "contact_strains_percent": [-1.9, -1.9], "area_angstrom2": 105.5, "formula": "As53Au18In49Ti71", "electron_barrier_eV": -0.32, "hole_barrier_eV": 0.57, "interface_energy_J_per_m2": 0.08, "k_mesh": [4, 2, 1], "largest_force_eV_per_angstrom": 0.109, "relaxation_settled": true, "thickest_mixed_layer_angstrom": 1.8, "contact_atoms": 89, "contact_atoms_over_3.6_angstrom_from_the_semiconductors": 52, "structure_from_the_learned_potential": {"lattice_angstrom": [[8.638, 0.0, 0.0], [0.0, 12.216, 0.0], [-2.026, 0.254, 40.206]], "species": ["Au", "Au", "Au", "Au", "Au", "Au", "Ti", "Ti", "Ti", "Ti", "Ti", "Ti", "Ti", "Ti", "Ti", "Ti", "Ti", "Ti", "As", "Ti", "Ti", "Ti", "Ti", "Ti", "As", "As", "As", "As", "As", "Ti", "In", "In", "As", "In", "In", "As", "In", "As", "In", "As", "As", "In", "In", "As", "In", "In", "As", "In", "As", "In", "As", "In", "As", "In", "As", "In", "As", "In", "As", "In", "As", "In", "As", "In", "As", "In", "As", "In", "As", "In", "As", "In", "As", "In", "As", "In", "As", "In", "As", "In", "As", "In", "As", "In", "As", "In", "As", "In", "As", "In", "As", "In", "As", "In", "As", "In", "As", "As", "In", "In", "As", "In", "In", "As", "As", "In", "As", "In", "As", "In", "As", "In", "In", "In", "As", "In", "In", "In", "In", "As", "As", "Ti", "As", "As", "As", "As", "Ti", "Ti", "Ti", "Ti", "As", "Ti", "Ti", "Ti", "Ti", "Ti", "Ti", "Ti", "Ti", "Ti", "Ti", "Ti", "Ti", "Au", "Au", "Au", "Au", "Au", "Au", "Ti", "Ti", "Ti", "Ti", "Ti", "Ti", "Ti", "Ti", "Ti", "Ti", "Ti", "Ti", "Ti", "Ti", "Ti", "Ti", "Ti", "Ti", "Au", "Au", "Au", "Au", "Au", "Au", "Ti", "Ti", "Ti", "Ti", "Ti", "Ti", "Ti", "Ti", "Ti", "Ti", "Ti", "Ti", "Ti", "Ti", "Ti", "Ti", "Ti", "Ti"], "cartesian_positions_angstrom": [[0.939, 1.465, -15.019], [5.252, 1.48, -14.903], [6.702, 5.569, -14.835], [8.17, 9.61, -14.816], [3.847, 9.577, -14.786], [2.389, 5.524, -14.78], [3.189, 12.16, -14.05], [0.243, 7.043, -14.005], [5.96, 11.107, -14.011], [6.056, 8.13, -13.964], [0.151, 4.057, -13.924], [3.025, 2.908, -13.895], [0.285, 11.731, -13.221], [5.929, 3.524, -13.128], [7.316, 1.526, -13.111], [4.539, 5.501, -13.066], [1.73, 9.62, -13.007], [3.187, 7.566, -12.836], [0.979, 2.2, -12.349], [4.632, 0.977, -12.06], [7.491, 5.94, -11.932], [1.699, 4.989, -11.93], [4.581, 10.043, -11.803], [7.598, 9.298, -11.769], [6.679, 11.7, -11.668], [0.872, 7.541, -11.597], [2.557, 11.691, -11.59], [5.555, 7.587, -11.531], [3.897, 3.402, -11.491], [0.289, 0.162, -10.623], [7.008, 2.7, -10.377], [3.827, 5.838, -10.159], [8.577, 4.849, -9.832], [2.532, 9.173, -9.802], [1.701, 2.776, -9.72], [0.0, 10.204, -9.387], [5.87, 9.63, -9.139], [6.499, 1.644, -7.806], [4.569, 12.007, -7.705], [2.274, 1.348, -7.597], [2.201, 7.689, -7.554], [0.021, 6.198, -7.523], [8.568, 12.218, -7.502], [6.434, 7.633, -7.485], [4.319, 6.128, -7.454], [2.16, 3.054, -5.399], [0.0, 10.689, -5.399], [2.16, 9.162, -5.399], [0.0, 4.581, -5.399], [6.478, 3.054, -5.399], [4.319, 10.689, -5.399], [6.478, 9.162, -5.399], [4.319, 4.581, -5.399], [4.319, 6.108, -3.239], [2.16, 1.527, -3.239], [4.319, 12.216, -3.239], [2.16, 7.635, -3.239], [0.0, 6.108, -3.239], [6.478, 1.527, -3.239], [0.0, 12.216, -3.239], [6.478, 7.635, -3.239], [6.478, 9.162, -1.08], [4.319, 4.581, -1.08], [6.478, 3.054, -1.08], [4.319, 10.689, -1.08], [2.16, 9.162, -1.08], [0.0, 4.581, -1.08], [2.16, 3.054, -1.08], [0.0, 10.689, -1.08], [0.0, 0.0, 1.08], [6.478, 7.635, 1.08], [0.0, 6.108, 1.08], [6.478, 1.527, 1.08], [4.319, 0.0, 1.08], [2.16, 7.635, 1.08], [4.319, 6.108, 1.08], [2.16, 1.527, 1.08], [2.16, 3.054, 3.239], [0.0, 10.689, 3.239], [2.16, 9.162, 3.239], [0.0, 4.581, 3.239], [6.478, 3.054, 3.239], [4.319, 10.689, 3.239], [6.478, 9.162, 3.239], [4.319, 4.581, 3.239], [4.319, 6.108, 5.399], [2.16, 1.527, 5.399], [4.319, 0.0, 5.399], [2.16, 7.635, 5.399], [0.0, 6.108, 5.399], [6.478, 1.527, 5.399], [0.0, 0.0, 5.399], [6.478, 7.635, 5.399], [2.111, 3.149, 7.461], [4.35, 10.598, 7.498], [6.373, 3.056, 7.493], [8.543, 4.568, 7.56], [4.297, 4.639, 7.569], [2.2, 9.096, 7.61], [6.552, 9.108, 7.634], [0.042, 10.686, 7.633], [3.982, 0.025, 9.475], [8.487, 0.146, 9.667], [1.973, 1.733, 9.655], [6.144, 1.538, 9.641], [0.142, 6.041, 9.714], [2.387, 7.457, 9.73], [4.573, 5.967, 9.869], [6.672, 7.67, 9.925], [5.636, 3.621, 11.343], [2.919, 10.821, 11.531], [2.745, 3.32, 11.742], [1.697, 8.433, 12.098], [7.529, 9.035, 12.132], [0.779, 5.11, 12.166], [7.495, 12.156, 12.329], [8.007, 3.016, 12.956], [4.77, 9.768, 13.027], [2.457, 0.62, 13.128], [3.393, 7.543, 14.433], [7.385, 7.6, 14.594], [1.017, 6.273, 14.642], [0.264, 12.05, 14.73], [5.962, 3.77, 14.759], [4.746, 11.999, 14.821], [1.887, 3.854, 14.861], [6.857, 10.32, 14.953], [6.827, 1.314, 15.004], [3.882, 2.225, 15.072], [3.993, 5.262, 15.254], [1.386, 9.527, 15.678], [3.966, 9.82, 16.098], [1.069, 1.781, 16.21], [8.26, 3.756, 16.167], [5.384, 7.796, 16.175], [2.514, 11.926, 16.21], [6.854, 5.748, 16.245], [2.462, 7.336, 16.942], [8.288, 8.33, 16.971], [8.293, 11.308, 17.102], [5.478, 0.227, 17.184], [5.341, 3.196, 17.2], [2.536, 4.313, 17.271], [6.125, 9.846, 17.919], [7.576, 1.723, 17.964], [0.359, 5.822, 17.963], [3.235, 1.711, 18.003], [4.678, 5.803, 17.999], [1.853, 9.891, 18.18], [1.102, 3.272, 18.959], [3.994, 11.384, 18.949], [6.825, 7.33, 18.944], [1.06, 0.217, 18.94], [3.98, 8.31, 18.9], [6.829, 4.263, 18.954], [8.253, 9.829, 19.819], [2.538, 5.838, 19.86], [5.406, 1.714, 19.854], [6.859, 11.882, 19.839], [1.059, 7.814, 19.802], [3.971, 3.773, 19.887], [8.274, 2.232, 20.711], [2.542, 10.374, 20.772], [5.398, 6.314, 20.744], [2.534, 1.222, 20.733], [5.423, 9.362, 20.73], [8.301, 5.307, 20.711], [0.367, 11.892, 21.667], [3.24, 7.842, 21.678], [6.144, 3.771, 21.677], [4.69, 11.896, 21.668], [7.573, 7.832, 21.686], [1.803, 3.774, 21.677], [6.847, 1.217, 22.569], [1.097, 9.355, 22.649], [3.979, 5.306, 22.613], [6.844, 10.358, 22.635], [1.084, 6.306, 22.624], [3.957, 2.236, 22.596], [5.402, 7.83, 23.501], [8.308, 3.813, 23.536], [2.527, 11.888, 23.488], [3.976, 9.853, 23.524], [6.84, 5.796, 23.5], [1.091, 1.754, 23.479], [5.382, 0.195, 24.352], [8.295, 8.32, 24.447], [2.517, 4.269, 24.406], [8.324, 11.38, 24.404], [2.518, 7.313, 24.428], [5.41, 3.272, 24.384]]}, "structure_relaxed_in_r2scan": {"lattice_angstrom": [[8.638, 0.0, 0.0], [0.0, 12.216, 0.0], [-1.966, 0.291, 40.184]], "species": ["Au", "Au", "Au", "Au", "Au", "Au", "Ti", "Ti", "Ti", "Ti", "Ti", "Ti", "Ti", "Ti", "Ti", "Ti", "Ti", "Ti", "As", "Ti", "Ti", "Ti", "Ti", "Ti", "As", "As", "As", "As", "As", "Ti", "In", "In", "As", "In", "In", "As", "In", "As", "In", "As", "As", "In", "In", "As", "In", "In", "As", "In", "As", "In", "As", "In", "As", "In", "As", "In", "As", "In", "As", "In", "As", "In", "As", "In", "As", "In", "As", "In", "As", "In", "As", "In", "As", "In", "As", "In", "As", "In", "As", "In", "As", "In", "As", "In", "As", "In", "As", "In", "As", "In", "As", "In", "As", "In", "As", "In", "As", "As", "In", "In", "As", "In", "In", "As", "As", "In", "As", "In", "As", "In", "As", "In", "In", "In", "As", "In", "In", "In", "In", "As", "As", "Ti", "As", "As", "As", "As", "Ti", "Ti", "Ti", "Ti", "As", "Ti", "Ti", "Ti", "Ti", "Ti", "Ti", "Ti", "Ti", "Ti", "Ti", "Ti", "Ti", "Au", "Au", "Au", "Au", "Au", "Au", "Ti", "Ti", "Ti", "Ti", "Ti", "Ti", "Ti", "Ti", "Ti", "Ti", "Ti", "Ti", "Ti", "Ti", "Ti", "Ti", "Ti", "Ti", "Au", "Au", "Au", "Au", "Au", "Au", "Ti", "Ti", "Ti", "Ti", "Ti", "Ti", "Ti", "Ti", "Ti", "Ti", "Ti", "Ti", "Ti", "Ti", "Ti", "Ti", "Ti", "Ti"], "cartesian_positions_angstrom": [[0.885, 1.417, -15.066], [5.185, 1.442, -14.927], [6.677, 5.54, -14.87], [8.107, 9.563, -14.859], [3.815, 9.56, -14.816], [2.345, 5.484, -14.824], [3.115, 12.155, -14.037], [0.211, 7.014, -13.998], [5.897, 11.077, -14.006], [6.03, 8.081, -13.967], [0.126, 4.01, -13.921], [3.0, 2.894, -13.941], [0.21, 11.621, -13.261], [5.888, 3.516, -13.169], [7.283, 1.484, -13.172], [4.534, 5.488, -13.092], [1.686, 9.596, -13.039], [3.13, 7.524, -12.938], [1.017, 2.073, -12.466], [4.588, 0.977, -12.084], [7.444, 5.854, -11.917], [1.718, 5.042, -11.968], [4.513, 9.985, -11.841], [7.559, 9.272, -11.794], [6.574, 11.678, -11.638], [0.837, 7.522, -11.582], [2.54, 11.648, -11.558], [5.533, 7.537, -11.542], [3.815, 3.396, -11.53], [0.21, 0.176, -10.715], [7.056, 2.816, -10.486], [3.906, 5.765, -10.139], [8.771, 4.848, -9.834], [2.544, 9.13, -9.806], [1.618, 2.602, -9.697], [-0.001, 10.234, -9.414], [5.844, 9.759, -9.188], [6.552, 1.749, -7.794], [4.681, 12.059, -7.682], [2.359, 1.354, -7.513], [2.214, 7.68, -7.538], [0.017, 6.221, -7.528], [8.62, 12.266, -7.524], [6.452, 7.697, -7.55], [4.358, 6.156, -7.438], [2.16, 3.054, -5.399], [0.0, 10.689, -5.399], [2.16, 9.162, -5.399], [0.0, 4.581, -5.399], [6.478, 3.054, -5.399], [4.319, 10.689, -5.399], [6.478, 9.162, -5.399], [4.319, 4.581, -5.399], [4.319, 6.108, -3.239], [2.16, 1.527, -3.239], [4.319, 12.216, -3.239], [2.16, 7.635, -3.239], [0.0, 6.108, -3.239], [6.478, 1.527, -3.239], [0.0, 12.216, -3.239], [6.478, 7.635, -3.239], [6.478, 9.162, -1.08], [4.319, 4.581, -1.08], [6.478, 3.054, -1.08], [4.319, 10.689, -1.08], [2.16, 9.162, -1.08], [0.0, 4.581, -1.08], [2.16, 3.054, -1.08], [0.0, 10.689, -1.08], [0.0, 0.0, 1.08], [6.478, 7.635, 1.08], [0.0, 6.108, 1.08], [6.478, 1.527, 1.08], [4.319, 0.0, 1.08], [2.16, 7.635, 1.08], [4.319, 6.108, 1.08], [2.16, 1.527, 1.08], [2.16, 3.054, 3.239], [0.0, 10.689, 3.239], [2.16, 9.162, 3.239], [0.0, 4.581, 3.239], [6.478, 3.054, 3.239], [4.319, 10.689, 3.239], [6.478, 9.162, 3.239], [4.319, 4.581, 3.239], [4.319, 6.108, 5.399], [2.16, 1.527, 5.399], [4.319, 0.0, 5.399], [2.16, 7.635, 5.399], [0.0, 6.108, 5.399], [6.478, 1.527, 5.399], [0.0, 0.0, 5.399], [6.478, 7.635, 5.399], [2.108, 3.126, 7.501], [4.349, 10.621, 7.509], [6.365, 3.041, 7.53], [8.54, 4.563, 7.553], [4.288, 4.636, 7.556], [2.193, 9.11, 7.625], [6.556, 9.126, 7.627], [0.035, 10.714, 7.632], [4.043, 0.062, 9.51], [8.494, 0.125, 9.743], [1.985, 1.713, 9.697], [6.189, 1.608, 9.736], [0.123, 6.017, 9.741], [2.36, 7.437, 9.706], [4.609, 6.025, 9.83], [6.695, 7.718, 9.92], [5.582, 3.731, 11.417], [3.024, 10.786, 11.526], [2.746, 3.276, 11.846], [1.717, 8.455, 12.1], [7.581, 9.085, 12.12], [0.763, 5.105, 12.199], [7.444, 12.101, 12.384], [8.063, 2.931, 12.946], [4.815, 9.7, 13.071], [2.397, 0.584, 13.103], [3.354, 7.517, 14.415], [7.415, 7.628, 14.574], [0.999, 6.235, 14.749], [0.28, 11.981, 14.73], [5.932, 3.744, 14.693], [4.763, 12.046, 14.774], [1.897, 3.848, 14.865], [6.804, 10.336, 14.993], [6.858, 1.317, 15.046], [3.85, 2.206, 15.052], [4.006, 5.274, 15.29], [1.431, 9.461, 15.637], [4.014, 9.858, 16.123], [1.062, 1.757, 16.192], [8.246, 3.779, 16.181], [5.378, 7.757, 16.151], [2.536, 11.934, 16.233], [6.806, 5.73, 16.214], [2.531, 7.298, 16.966], [8.306, 8.311, 16.937], [8.264, 11.334, 17.086], [5.46, 0.215, 17.162], [5.342, 3.213, 17.164], [2.527, 4.282, 17.272], [6.154, 9.828, 17.932], [7.565, 1.72, 17.971], [0.364, 5.829, 17.947], [3.245, 1.711, 18.008], [4.673, 5.785, 18.035], [1.841, 9.882, 18.118], [1.083, 3.246, 18.948], [3.994, 11.366, 18.941], [6.822, 7.314, 18.882], [1.082, 0.191, 18.912], [3.979, 8.34, 18.885], [6.858, 4.279, 18.927], [8.285, 9.835, 19.822], [2.522, 5.829, 19.837], [5.41, 1.718, 19.845], [6.861, 11.873, 19.81], [1.086, 7.833, 19.806], [3.975, 3.772, 19.872], [8.292, 2.233, 20.722], [2.545, 10.375, 20.751], [5.421, 6.317, 20.747], [2.526, 1.203, 20.726], [5.401, 9.348, 20.73], [8.292, 5.289, 20.724], [0.368, 11.892, 21.643], [3.25, 7.831, 21.655], [6.139, 3.766, 21.653], [4.697, 11.889, 21.642], [7.574, 7.825, 21.645], [1.811, 3.772, 21.65], [6.836, 1.204, 22.528], [1.088, 9.348, 22.592], [3.981, 5.298, 22.587], [6.855, 10.352, 22.57], [1.102, 6.314, 22.572], [3.964, 2.234, 22.549], [5.423, 7.828, 23.478], [8.295, 3.799, 23.487], [2.535, 11.893, 23.457], [3.972, 9.851, 23.47], [6.874, 5.807, 23.479], [1.096, 1.742, 23.439], [5.394, 0.209, 24.328], [8.321, 8.33, 24.415], [2.536, 4.28, 24.379], [8.32, 11.367, 24.38], [2.522, 7.315, 24.406], [5.397, 3.263, 24.362]]}}], "notes_on_the_results": {"notes": ["in cell 1 the two interfaces together are rich in the semiconductor's anions, as the search could choose among a face's endings and add atoms; a real contact with fewer to draw on could have another barrier", "at electron barriers under 0.11 eV the Fermi level is inside r²SCAN's own conduction band, whose electrons may hold the barrier up", "in 1 of its 2 cells the two crystals have mixed, so the interface isn't abrupt: the barrier there is that of the mixed layer found, and not of the contact's own crystal and face, and the interface energy includes the heat of that reaction, as far as this thin cell and short search let it go", "the search could add or remove atoms at the chemical potentials given, as if from a reservoir, and the interface energy includes what that gained; had the two crystals been their only source, with pure elements left over, the same cells would give 0.54 J/m², or less if those elements reacted in turn"]}, "run_times": ["structure search with the learned potential PET-MAD, 2 runs (134 to 191 atoms): 870 to 1,351 s each on 16 vCPUs (AMD EPYC).", "r²SCAN relaxation in our DFT code (134 atoms): 232 s on 16 vCPUs (AMD EPYC).", "r²SCAN single point in our DFT code (134 atoms): 874 s on 60 vCPUs (AMD EPYC).", "r²SCAN relaxation in our DFT code (191 atoms): 506 s on 60 vCPUs (Intel Xeon).", "r²SCAN single point in our DFT code (191 atoms): 284 s on 60 vCPUs (AMD EPYC)."]}